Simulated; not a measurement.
{"formula": "La3Rh8In", "space_group": "R3m", "property": "plasma frequency and Fermi velocity", "method": {"name": "r²SCAN", "program": "The DFT code and BoltzTraP2 26.3.1", "known_error": "In our tests on 28 metals, its plasma frequencies missed the measured ones by 13% in the median and were mostly too high, most of all in the magnets Fe and FeSn, at 1.7 and 2.6 times the measured."}, "notes": ["BoltzTraP2 interpolated the bands from 663 irreducible k-points. The sums over the Fermi surface are at 300 K, without spin–orbit coupling. The plasma frequency is Drude's, unscreened. All electrons are taken to have one mean free path λ, which isn't calculated. Correlations that make electrons heavier are left out."], "values": {"plasma_frequency_eV": 3.01, "rms_fermi_velocity_1e5_m_per_s": 2.56, "resistivity_times_mean_free_path_1e-16_ohm_m2": 16.1, "lowest_plasma_frequency_eV": 2.57, "highest_plasma_frequency_eV": 3.21, "resistivity_times_mean_free_path_along_best_axis_1e-16_ohm_m2": 14.5, "resistivity_times_mean_free_path_along_worst_axis_1e-16_ohm_m2": 20.7}, "structure": {"cell": {"a": 5.366, "c": 26.389}, "sites": [["La", "3a", 0, 0, 0], ["La", "3a", 0, 0, 0.127], ["La", "3a", 0, 0, 0.5055], ["Rh", "3a", 0, 0, 0.3143], ["Rh", "3a", 0, 0, 0.8146], ["Rh", "9b", 0.1663, 0.8337, 0.8999], ["Rh", "9b", 0.1679, 0.8321, 0.3965], ["In", "3a", 0, 0, 0.6286]], "relaxed_in": "r²SCAN", "starting_structure": "a calculated one from the Alexandria database"}, "ground_state": {"method": "r²SCAN", "program": "dft", "energy_above_hull_meV_per_atom": 52, "magnetic_order": "none"}, "notes_on_the_results": {"notes": ["The plasma frequency is 3.21 eV in the ab plane and 2.57 along c, with a root mean square of 3.01. On their own k-mesh, these sums have 0.96 states per eV and atom at the Fermi level.", "The resistivity times λ is 14.5 × 10⁻¹⁶ Ω m² in the ab plane and 20.7 along c, with a harmonic mean of 16.1."]}, "run_times": {"this_property": ["r²SCAN single point with band energies (12 atoms, 242 k-points, bands at 48 k-points): 38 s on 4 vCPUs (AMD EPYC).", "r²SCAN single point with band energies, 6 runs (12 atoms, 242 k-points): from 15 s (bands at 98 k-points) to 55 s (bands at 320 k-points) on 16 vCPUs (AMD EPYC), summing to 4.1 min.", "BoltzTraP2, band interpolation and Boltzmann transport, 4 runs (12 atoms, 8 bands): from 4 s (48 irreducible k-points) to 7 s (663 irreducible k-points) on 4 vCPUs (AMD EPYC), summing to 19 s.", "Together these used 70 vCPU-minutes."]}}